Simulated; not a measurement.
{"formula": "MgIrSb", "space_group": "Pnma", "property": "Bader charges", "method": {"name": "r²SCAN, with Bader's analysis of the density", "program": "our DFT code", "known_error": "In our tests on over 100 crystals, our DFT code's and VASP's mean charges of an element differed by 0.01 e in the median, and by about 0.3 e at most, in perchlorates, where our DFT code's match a calculation with all the electrons."}, "notes": ["A Bader charge is not an oxidation state: in a salt it's usually smaller, and in an alloy it also counts how the atoms share the space.", "Our own script averages the atoms' charges, and gives any maximum of the density on a bond between two like atoms of a non-metal or metalloid to those atoms.", "Electrons between the atoms, as in an electride, count as an atom's unless the density has a maximum there.", "The values leave out spin–orbit coupling."], "caution": "The crystal's structure or ground state is in some doubt; see the notes after the results.", "values": {"mean_charges_e": {"Mg": 1.62, "Ir": -1.78, "Sb": 0.17}, "mean_basin_volumes_Å3": {"Mg": 6.3, "Ir": 28.7, "Sb": 22.4}}, "structure": {"cell": {"a": 6.778, "b": 4.078, "c": 8.297}, "sites": [["Mg", "4c", 0.0231, 0.25, 0.1691], ["Ir", "4c", 0.2864, 0.25, 0.8665], ["Sb", "4c", 0.1722, 0.25, 0.5656]], "relaxed_in": "r²SCAN", "starting_structure": "a calculated one from the Alexandria database"}, "ground_state": {"method": "r²SCAN", "program": "our DFT code", "energy_above_hull_meV_per_atom": 89, "magnetic_order": "none"}, "notes_on_the_results": {"notes": ["The remaining notes are on the crystal's structure and ground state.", "The crystal lies 89 meV per atom above another structure of this formula, one from our own calculations in space group Fm-3m."]}, "run_times": {"this_property": ["Our DFT code, r²SCAN single point with Bader charges (12 atoms, 360 k-points): 49 s on 4 vCPUs (Intel Xeon)."]}}